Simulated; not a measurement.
{"material": "ZrC on 6H-SiC(0001)", "family": "contacts to silicon carbide", "design": {"semiconductor": "6H-SiC", "face": "(0001)", "contact": "ZrC"}, "name": "ZrC on 6H-SiC(0001)", "semiconductor": "6H-SiC", "semiconductor_face": "(0001)", "contact": "ZrC", "contact_structure": "rock salt", "contact_space_group": "Fm-3m", "spin": "none, so any magnetic order is left out", "terminating_element": null, "segregated_element": null, "method": "Periodic cells of alternating semiconductor and contact, each with two interfaces and its own orientation of the contact, which takes the strain. The learned potential PET-MAD chose each cell's endings and arrangement. Our DFT code then relaxed all but the semiconductor's middle in r²SCAN (PAW, 480 eV). A barrier joins r²SCAN's Fermi level to the bulk's HSE06 band edges through the electrostatic potential in that middle, with spin–orbit coupling in the valence edge. It is the named face's, and the interface energy is the mean of that face's and the opposite one's. The interface energy is against the bulk semiconductor and the strained contact, whose strain energy is the learned potential's, at the chemical potentials given, which are in the middle of any range that is left free, and against the pure element for any added atoms. That with no reservoir has each cell at the potentials that favour it least, of those that the two crystals allow. A relaxation has settled once its forces are under 0.12 eV/Å and the next step promises under 0.03 eV, or once they are under 0.35 eV/Å and two steps have gained under 0.03 eV.", "check_against_measurements": {"summary": "This method failed its comparison with measurements on such contacts. Against 8 published barriers of cleanly laid or reacted contacts on bare 6H-SiC, it was 0.39 eV off (root mean square), and 0.18 eV too high on average. Seven more, on oxygen-covered 3C-SiC, were 0.71 eV too low. Over all 15, the difference between two contacts was 0.51 eV off, which is worse than the 0.41 eV of predicting none, and had the right sign in only 12 of 23 pairs that differ by 0.2 eV or more. Most compounds, and interface energies, are unchecked. The calculated gaps are 0.11 to 0.14 eV under the measured ones in Hara's thesis (Kyoto University). So these values are this method's, and aren't known to be a real contact's.", "properties": {}}, "notes": ["with one cell, the barrier is that of the arrangement found, and another search could give a different one", "on this polar face the barrier is rough, as the potential's slope in the semiconductor's middle is followed in a straight line to the face", "every interface is clean and at 0 K; the search lets the outer 3 to 4 Å of each crystal mix, which for a reactive metal can take up most or all of the contact, as that may be only 11 Å thick", "the search is short and can miss the lowest arrangement, and the barriers have no image lowering or band bending", "the k-mesh is shifted to leave out the zone's centre, so states at a band's very edge aren't sampled; a negative barrier means that the Fermi level lies in the band, and its size is rough", "VASP supplied the band edges' small steps from the k-mesh to the true extrema, and the spin–orbit shift", "the search could add or remove outer atoms, so the element that meets the contact needn't be the one that usually ends this face"], "electron_barrier_eV": 1.75, "hole_barrier_eV": 1.16, "hse06_band_gap_eV": 2.91, "interface_energy_J_per_m2": 1.88, "interface_energy_with_no_reservoir_J_per_m2": 2.15, "values_are": "means over the cells", "cells_without_a_result": 0, "barrier_standard_error_eV": 0.27, "barrier_standard_error_is": "from the 0.27 eV by which such a contact's cells usually scatter", "chemical_potentials_against_the_elements_eV": {"Si": -0.36, "C": -0.36, "Zr": -1.77}, "cells": [{"contact_face": "(111)", "contact_strains_percent": [4.7, 4.7], "area_angstrom2": 73.8, "formula": "C116Si81Zr42", "electron_barrier_eV": 1.75, "hole_barrier_eV": 1.16, "interface_energy_J_per_m2": 1.88, "rough_electron_barrier_at_the_opposite_face_eV": 1.42, "k_mesh": [4, 4, 1], "largest_force_eV_per_angstrom": 0.082, "relaxation_settled": true, "thickest_mixed_layer_angstrom": 0.0, "contact_atoms": 77, "contact_atoms_over_3.6_angstrom_from_the_semiconductors": 56, "structure_from_the_learned_potential": {"lattice_angstrom": [[9.23, 0.0, 0.0], [-4.615, 7.993, 0.0], [-3.041, 1.791, 38.465]], "species": ["Zr", "Zr", "Zr", "Zr", "Zr", "Zr", "Zr", "C", "C", "C", "C", "C", "C", "C", "Zr", "Zr", "Zr", "Zr", "Zr", "Zr", "Zr", "C", "C", "C", "C", "C", "C", "C", "C", "C", "Si", "Si", "Si", "Si", "Si", "Si", "Si", "Si", "Si", "C", "C", "C", "C", "C", "C", "C", "C", "C", "Si", "Si", "Si", "Si", "Si", "Si", "Si", "Si", "Si", "C", "C", "C", "C", "C", "C", "C", "C", "C", "Si", "Si", "Si", "Si", "Si", "Si", "Si", "Si", "Si", "C", "C", "C", "C", "C", "C", "C", "C", "C", "Si", "Si", "Si", "Si", "Si", "Si", "Si", "Si", "Si", "C", "C", "C", "C", "C", "C", "C", "C", "C", "Si", "Si", "Si", "Si", "Si", "Si", "Si", "Si", "Si", "C", "C", "C", "C", "C", "C", "C", "C", "C", "Si", "Si", "Si", "Si", "Si", "Si", "Si", "Si", "Si", "C", "C", "C", "C", "C", "C", "C", "C", "C", "Si", "Si", "Si", "Si", "Si", "Si", "Si", "Si", "Si", "C", "C", "C", "C", "C", "C", "C", "C", "C", "Si", "Si", "Si", "Si", "Si", "Si", "Si", "Si", "Si", "C", "C", "C", "C", "C", "C", "C", "C", "C", "Si", "Si", "Si", "Si", "Si", "Si", "Si", "Si", "Si", "Zr", "Zr", "Zr", "Zr", "Zr", "Zr", "Zr", "C", "C", "C", "C", "C", "C", "C", "Zr", "Zr", "Zr", "Zr", "Zr", "Zr", "Zr", "C", "C", "C", "C", "C", "C", "C", "Zr", "Zr", "Zr", "Zr", "Zr", "Zr", "Zr", "C", "C", "C", "C", "C", "C", "C", "Zr", "Zr", "Zr", "Zr", "Zr", "Zr", "Zr", "C", "C", "C", "C", "C", "C", "C"], "cartesian_positions_angstrom": [[-1.588, 6.208, -15.062], [1.698, 7.323, -15.04], [6.958, 2.803, -15.038], [0.42, 0.51, -15.036], [1.066, 3.945, -15.014], [4.354, 5.038, -15.01], [3.661, 1.648, -15.009], [3.028, 3.541, -13.621], [5.656, 1.248, -13.545], [2.374, 0.171, -13.54], [6.274, 4.668, -13.537], [3.7, 6.968, -13.536], [-0.28, 2.407, -13.535], [0.428, 5.795, -13.535], [7.639, 0.875, -12.516], [-3.519, 6.59, -12.439], [-0.296, 7.692, -12.434], [-0.955, 4.338, -12.434], [2.465, 5.436, -12.385], [1.669, 2.121, -12.374], [4.949, 3.077, -12.371], [-1.538, 6.215, -10.512], [3.074, 3.55, -10.484], [0.003, 3.543, -10.41], [4.617, 0.893, -10.408], [6.163, 3.536, -10.407], [4.609, 6.221, -10.397], [1.547, 6.232, -10.394], [1.517, 0.886, -10.392], [7.69, 0.886, -10.299], [4.614, 4.46, -9.793], [3.087, 1.764, -9.791], [1.522, 4.43, -9.788], [6.154, 1.762, -9.766], [-0.016, 1.778, -9.764], [3.086, 7.112, -9.763], [0.014, 7.086, -9.748], [-3.066, 7.124, -9.746], [-1.561, 4.435, -9.746], [4.611, 4.434, -7.884], [1.544, 4.438, -7.881], [3.073, 1.782, -7.883], [-0.006, 7.102, -7.864], [-1.54, 4.446, -7.864], [-3.072, 7.101, -7.863], [6.146, 1.777, -7.86], [0.002, 1.78, -7.859], [3.078, 7.099, -7.858], [4.612, 2.663, -7.244], [3.078, 5.326, -7.244], [1.538, 2.664, -7.243], [6.157, 0.0, -7.238], [-0.004, 0.002, -7.237], [6.144, 5.325, -7.239], [7.688, 2.658, -7.238], [0.006, 5.323, -7.24], [3.077, 0.008, -7.24], [0.0, -0.0, -5.341], [7.69, 2.665, -5.342], [6.151, 5.327, -5.345], [-1.539, 7.995, -5.346], [1.539, 2.666, -5.345], [0.0, 5.328, -5.346], [1.536, 7.992, -5.342], [4.612, 2.665, -5.345], [3.076, 5.326, -5.346], [3.076, 7.103, -4.722], [6.151, 1.776, -4.722], [4.613, 4.439, -4.721], [-3.077, 7.105, -4.721], [0.0, 1.777, -4.722], [-1.539, 4.44, -4.721], [-0.0, 7.105, -4.721], [3.076, 1.778, -4.72], [1.539, 4.44, -4.721], [3.077, 7.105, -2.831], [6.153, 1.776, -2.831], [4.615, 4.441, -2.831], [-3.077, 7.105, -2.831], [0.0, 1.776, -2.831], [-1.538, 4.441, -2.831], [0.0, 7.105, -2.831], [3.077, 1.776, -2.831], [1.538, 4.441, -2.831], [1.538, 6.217, -2.204], [4.615, 0.888, -2.204], [3.077, 3.553, -2.204], [4.615, 6.217, -2.204], [7.692, 0.888, -2.204], [6.153, 3.553, -2.204], [-1.538, 6.217, -2.204], [1.538, 0.888, -2.204], [0.0, 3.553, -2.204], [1.538, 6.217, -0.317], [4.615, 0.888, -0.317], [3.077, 3.553, -0.317], [4.615, 6.217, -0.317], [7.692, 0.888, -0.317], [6.153, 3.553, -0.317], [-1.538, 6.217, -0.317], [1.538, 0.888, -0.317], [0.0, 3.553, -0.317], [0.0, 0.0, 0.314], [7.692, 2.664, 0.314], [6.153, 5.329, 0.314], [-1.538, 7.993, 0.314], [1.538, 2.664, 0.314], [0.0, 5.329, 0.314], [1.538, 7.993, 0.314], [4.615, 2.664, 0.314], [3.077, 5.329, 0.314], [0.0, 0.0, 2.206], [7.692, 2.664, 2.206], [6.153, 5.329, 2.206], [-1.538, 7.993, 2.206], [1.538, 2.664, 2.206], [0.0, 5.329, 2.206], [1.538, 7.993, 2.206], [4.615, 2.664, 2.206], [3.077, 5.329, 2.206], [1.538, 6.217, 2.831], [4.615, 0.888, 2.831], [3.077, 3.553, 2.831], [4.615, 6.217, 2.831], [7.692, 0.888, 2.831], [6.153, 3.553, 2.831], [-1.538, 6.217, 2.831], [1.538, 0.888, 2.831], [0.0, 3.553, 2.831], [1.535, 6.218, 4.721], [4.618, 0.886, 4.725], [3.072, 3.552, 4.725], [4.611, 6.219, 4.716], [7.694, 0.893, 4.717], [6.154, 3.559, 4.725], [-1.536, 6.216, 4.722], [1.54, 0.886, 4.717], [0.001, 3.557, 4.722], [3.07, 7.109, 5.34], [6.158, 1.781, 5.347], [4.61, 4.444, 5.347], [-3.076, 7.098, 5.34], [0.006, 1.782, 5.341], [-1.534, 4.443, 5.359], [-0.001, 7.101, 5.358], [3.077, 1.772, 5.348], [1.534, 4.444, 5.358], [3.059, 7.117, 7.221], [-3.077, 7.086, 7.222], [0.018, 1.789, 7.224], [4.603, 4.445, 7.232], [6.162, 1.788, 7.233], [3.08, 1.767, 7.235], [-1.53, 4.443, 7.264], [-0.004, 7.099, 7.262], [1.532, 4.449, 7.263], [4.615, 7.995, 7.805], [4.615, 2.666, 7.857], [-1.52, 2.66, 7.871], [3.072, 5.35, 7.867], [-1.554, 7.982, 7.869], [6.14, 0.022, 7.872], [6.142, 5.309, 7.874], [1.562, 2.668, 7.877], [-0.001, 5.332, 7.921], [4.612, 7.994, 9.651], [4.613, 2.666, 9.734], [3.053, 5.376, 9.764], [-1.49, 2.657, 9.773], [-1.573, 7.952, 9.769], [6.12, 0.051, 9.775], [6.121, 5.276, 9.781], [1.598, 2.666, 9.787], [-0.004, 5.331, 9.882], [0.077, 1.732, 10.364], [-3.157, 7.059, 10.361], [3.072, 7.193, 10.358], [4.533, 4.422, 10.441], [3.135, 1.719, 10.446], [6.171, 1.85, 10.444], [-0.016, 7.142, 10.465], [-1.565, 4.412, 10.468], [1.573, 4.44, 10.467], [-0.016, 5.341, 12.841], [5.95, 4.227, 12.958], [2.58, 3.077, 12.957], [5.252, 0.738, 12.964], [-2.584, 7.717, 12.979], [-0.799, 1.941, 12.973], [3.315, 6.377, 12.983], [7.241, 0.324, 14.051], [5.313, 6.145, 14.053], [1.234, 1.564, 14.056], [4.596, 2.681, 14.063], [-1.329, 3.844, 14.118], [-0.664, 7.226, 14.117], [1.936, 4.956, 14.118], [-1.966, 5.733, 15.528], [1.296, 6.835, 15.53], [0.619, 3.457, 15.528], [-4.632, 8.009, 15.544], [3.296, 1.166, 15.567], [6.559, 2.31, 15.566], [3.939, 4.56, 15.566], [3.291, 6.476, 16.808], [-2.654, 7.64, 16.808], [-0.69, 1.909, 16.808], [5.91, 4.191, 16.81], [5.254, 0.783, 16.809], [2.63, 3.055, 16.81], [-0.017, 5.341, 16.822], [1.3, 1.539, 18.167], [4.599, 2.676, 18.186], [1.963, 4.957, 18.174], [-0.674, 7.246, 18.175], [-1.338, 3.818, 18.175], [5.264, 6.101, 18.166], [7.233, 0.388, 18.166], [-4.632, 8.003, 19.492], [3.281, 1.153, 19.498], [0.644, 3.434, 19.496], [-1.995, 5.72, 19.496], [6.576, 2.294, 19.498], [3.94, 4.577, 19.498], [1.303, 6.863, 19.496], [2.621, 3.051, 20.817], [5.915, 4.199, 20.818], [3.278, 6.484, 20.802], [5.263, 0.772, 20.819], [-0.016, 5.338, 20.811], [-2.654, 7.618, 20.801], [-0.67, 1.913, 20.802], [1.302, 1.514, 22.183], [4.599, 2.672, 22.198], [1.968, 4.954, 22.178], [-0.678, 7.245, 22.179], [-1.34, 3.811, 22.178], [5.247, 6.107, 22.183], [7.251, 0.394, 22.184]]}, "structure_relaxed_in_r2scan": {"lattice_angstrom": [[9.23, 0.0, 0.0], [-4.615, 7.993, 0.0], [-3.052, 1.795, 38.398]], "species": ["Zr", "Zr", "Zr", "Zr", "Zr", "Zr", "Zr", "C", "C", "C", "C", "C", "C", "C", "Zr", "Zr", "Zr", "Zr", "Zr", "Zr", "Zr", "C", "C", "C", "C", "C", "C", "C", "C", "C", "Si", "Si", "Si", "Si", "Si", "Si", "Si", "Si", "Si", "C", "C", "C", "C", "C", "C", "C", "C", "C", "Si", "Si", "Si", "Si", "Si", "Si", "Si", "Si", "Si", "C", "C", "C", "C", "C", "C", "C", "C", "C", "Si", "Si", "Si", "Si", "Si", "Si", "Si", "Si", "Si", "C", "C", "C", "C", "C", "C", "C", "C", "C", "Si", "Si", "Si", "Si", "Si", "Si", "Si", "Si", "Si", "C", "C", "C", "C", "C", "C", "C", "C", "C", "Si", "Si", "Si", "Si", "Si", "Si", "Si", "Si", "Si", "C", "C", "C", "C", "C", "C", "C", "C", "C", "Si", "Si", "Si", "Si", "Si", "Si", "Si", "Si", "Si", "C", "C", "C", "C", "C", "C", "C", "C", "C", "Si", "Si", "Si", "Si", "Si", "Si", "Si", "Si", "Si", "C", "C", "C", "C", "C", "C", "C", "C", "C", "Si", "Si", "Si", "Si", "Si", "Si", "Si", "Si", "Si", "C", "C", "C", "C", "C", "C", "C", "C", "C", "Si", "Si", "Si", "Si", "Si", "Si", "Si", "Si", "Si", "Zr", "Zr", "Zr", "Zr", "Zr", "Zr", "Zr", "C", "C", "C", "C", "C", "C", "C", "Zr", "Zr", "Zr", "Zr", "Zr", "Zr", "Zr", "C", "C", "C", "C", "C", "C", "C", "Zr", "Zr", "Zr", "Zr", "Zr", "Zr", "Zr", "C", "C", "C", "C", "C", "C", "C", "Zr", "Zr", "Zr", "Zr", "Zr", "Zr", "Zr", "C", "C", "C", "C", "C", "C", "C"], "cartesian_positions_angstrom": [[-1.582, 6.214, -15.053], [1.709, 7.322, -15.027], [6.964, 2.8, -15.03], [0.427, 0.519, -15.031], [1.072, 3.95, -15.003], [4.36, 5.038, -15.004], [3.665, 1.65, -15.0], [3.033, 3.545, -13.589], [5.657, 1.266, -13.513], [2.396, 0.176, -13.506], [6.268, 4.683, -13.498], [3.692, 6.967, -13.503], [-0.268, 2.406, -13.507], [0.432, 5.788, -13.504], [7.646, 0.881, -12.518], [-3.512, 6.606, -12.423], [-0.282, 7.684, -12.419], [-0.958, 4.344, -12.416], [2.464, 5.428, -12.365], [1.682, 2.123, -12.357], [4.952, 3.091, -12.352], [-1.541, 6.217, -10.527], [3.077, 3.551, -10.486], [0.015, 3.552, -10.41], [4.606, 0.899, -10.405], [6.18, 3.533, -10.412], [4.61, 6.205, -10.397], [1.539, 6.247, -10.402], [1.508, 0.875, -10.4], [7.691, 0.886, -10.316], [4.623, 4.451, -9.781], [3.078, 1.763, -9.78], [1.525, 4.441, -9.778], [6.156, 1.76, -9.762], [-0.019, 1.779, -9.76], [3.088, 7.115, -9.761], [0.008, 7.096, -9.745], [-3.072, 7.117, -9.744], [-1.552, 4.439, -9.745], [4.614, 4.43, -7.881], [1.546, 4.444, -7.88], [3.068, 1.781, -7.88], [-0.01, 7.103, -7.868], [-1.536, 4.448, -7.869], [-3.072, 7.099, -7.866], [6.146, 1.774, -7.863], [0.001, 1.783, -7.862], [3.08, 7.1, -7.862], [4.611, 2.66, -7.24], [3.08, 5.328, -7.24], [1.535, 2.668, -7.239], [6.157, -0.0, -7.238], [-0.004, 0.004, -7.239], [6.147, 5.324, -7.237], [7.688, 2.659, -7.238], [0.006, 5.327, -7.237], [3.074, 0.007, -7.237], [0.001, 0.0, -5.345], [7.689, 2.666, -5.346], [6.151, 5.328, -5.347], [-1.54, 7.996, -5.346], [1.538, 2.667, -5.345], [0.001, 5.328, -5.346], [1.537, 7.992, -5.345], [4.611, 2.664, -5.346], [3.078, 5.327, -5.346], [3.077, 7.104, -4.719], [6.151, 1.776, -4.719], [4.613, 4.439, -4.717], [-3.078, 7.106, -4.718], [-0.0, 1.778, -4.719], [-1.539, 4.44, -4.718], [-0.0, 7.106, -4.718], [3.075, 1.778, -4.717], [1.54, 4.44, -4.717], [3.077, 7.105, -2.831], [6.153, 1.776, -2.831], [4.615, 4.441, -2.831], [-3.077, 7.105, -2.831], [0.0, 1.776, -2.831], [-1.538, 4.441, -2.831], [0.0, 7.105, -2.831], [3.077, 1.776, -2.831], [1.538, 4.441, -2.831], [1.538, 6.217, -2.204], [4.615, 0.888, -2.204], [3.077, 3.553, -2.204], [4.615, 6.217, -2.204], [7.692, 0.888, -2.204], [6.153, 3.553, -2.204], [-1.538, 6.217, -2.204], [1.538, 0.888, -2.204], [0.0, 3.553, -2.204], [1.538, 6.217, -0.317], [4.615, 0.888, -0.317], [3.077, 3.553, -0.317], [4.615, 6.217, -0.317], [7.692, 0.888, -0.317], [6.153, 3.553, -0.317], [-1.538, 6.217, -0.317], [1.538, 0.888, -0.317], [0.0, 3.553, -0.317], [0.0, 0.0, 0.314], [7.692, 2.664, 0.314], [6.153, 5.329, 0.314], [-1.538, 7.993, 0.314], [1.538, 2.664, 0.314], [0.0, 5.329, 0.314], [1.538, 7.993, 0.314], [4.615, 2.664, 0.314], [3.077, 5.329, 0.314], [0.0, 0.0, 2.206], [7.692, 2.664, 2.206], [6.153, 5.329, 2.206], [-1.538, 7.993, 2.206], [1.538, 2.664, 2.206], [0.0, 5.329, 2.206], [1.538, 7.993, 2.206], [4.615, 2.664, 2.206], [3.077, 5.329, 2.206], [1.538, 6.217, 2.831], [4.615, 0.888, 2.831], [3.077, 3.553, 2.831], [4.615, 6.217, 2.831], [7.692, 0.888, 2.831], [6.153, 3.553, 2.831], [-1.538, 6.217, 2.831], [1.538, 0.888, 2.831], [0.0, 3.553, 2.831], [1.537, 6.216, 4.717], [4.617, 0.886, 4.721], [3.074, 3.552, 4.721], [4.612, 6.216, 4.716], [7.693, 0.891, 4.716], [6.154, 3.555, 4.721], [-1.536, 6.215, 4.717], [1.54, 0.886, 4.716], [-0.0, 3.555, 4.718], [3.072, 7.107, 5.342], [6.155, 1.778, 5.348], [4.612, 4.441, 5.348], [-3.077, 7.099, 5.341], [0.005, 1.779, 5.342], [-1.536, 4.443, 5.354], [0.001, 7.101, 5.353], [3.078, 1.774, 5.348], [1.534, 4.442, 5.353], [3.066, 7.112, 7.224], [-3.078, 7.091, 7.223], [0.012, 1.782, 7.226], [4.605, 4.44, 7.234], [6.158, 1.784, 7.234], [3.082, 1.768, 7.235], [-1.534, 4.444, 7.252], [0.0, 7.099, 7.249], [1.532, 4.442, 7.251], [4.615, 7.993, 7.834], [4.615, 2.664, 7.872], [-1.525, 2.663, 7.866], [3.069, 5.341, 7.864], [-1.547, 7.981, 7.863], [6.145, 0.015, 7.872], [6.142, 5.314, 7.873], [1.557, 2.663, 7.875], [-0.001, 5.329, 7.903], [4.615, 7.992, 9.693], [4.614, 2.663, 9.769], [3.049, 5.359, 9.754], [-1.5, 2.669, 9.758], [-1.554, 7.955, 9.752], [6.14, 0.039, 9.772], [6.123, 5.296, 9.777], [1.581, 2.656, 9.782], [-0.004, 5.33, 9.852], [0.051, 1.744, 10.398], [-3.126, 7.075, 10.398], [3.076, 7.164, 10.394], [4.543, 4.441, 10.436], [3.113, 1.711, 10.44], [6.188, 1.831, 10.44], [-0.006, 7.134, 10.454], [-1.561, 4.422, 10.455], [1.559, 4.436, 10.454], [-0.015, 5.341, 12.911], [5.953, 4.239, 12.969], [2.57, 3.074, 12.966], [5.264, 0.725, 12.974], [-2.588, 7.694, 13.022], [-0.774, 1.943, 13.019], [3.296, 6.394, 13.024], [7.238, 0.341, 14.054], [5.304, 6.129, 14.056], [1.258, 1.567, 14.063], [4.599, 2.68, 14.036], [-1.325, 3.848, 14.127], [-0.664, 7.227, 14.134], [1.936, 4.953, 14.133], [-1.966, 5.732, 15.568], [1.291, 6.837, 15.571], [0.624, 3.458, 15.566], [-4.634, 8.012, 15.579], [3.301, 1.158, 15.593], [6.559, 2.318, 15.596], [3.927, 4.562, 15.594], [3.29, 6.478, 16.798], [-2.658, 7.638, 16.801], [-0.689, 1.91, 16.799], [5.91, 4.194, 16.804], [5.256, 0.785, 16.8], [2.627, 3.056, 16.804], [-0.018, 5.345, 16.817], [1.303, 1.539, 18.171], [4.594, 2.679, 18.197], [1.954, 4.961, 18.186], [-0.675, 7.242, 18.184], [-1.336, 3.825, 18.182], [5.259, 6.104, 18.17], [7.231, 0.394, 18.173], [-4.636, 8.007, 19.486], [3.281, 1.156, 19.483], [0.639, 3.437, 19.484], [-1.998, 5.724, 19.485], [6.573, 2.299, 19.488], [3.938, 4.58, 19.485], [1.304, 6.865, 19.48], [2.612, 3.059, 20.79], [5.918, 4.205, 20.785], [3.276, 6.482, 20.772], [5.256, 0.77, 20.79], [-0.021, 5.342, 20.787], [-2.656, 7.624, 20.771], [-0.673, 1.919, 20.769], [1.301, 1.525, 22.167], [4.594, 2.679, 22.181], [1.963, 4.96, 22.157], [-0.676, 7.25, 22.159], [-1.342, 3.818, 22.16], [5.245, 6.107, 22.169], [7.239, 0.402, 22.175]]}}], "notes_on_the_results": {"notes": ["the search could add or remove atoms at the chemical potentials given, as if from a reservoir, and the interface energy includes what that gained; had the two crystals been their only source, with pure elements left over, the same cells would give 2.15 J/m², or less if those elements reacted in turn"]}, "run_times": ["structure search with the learned potential PET-MAD, 2 runs (105 to 239 atoms): 448 to 1,215 s each on 16 vCPUs (AMD EPYC, Intel Xeon).", "r²SCAN relaxation in our DFT code (239 atoms): 347 s on 16 vCPUs (AMD EPYC).", "r²SCAN single point in our DFT code (239 atoms): 1,249 s on 16 vCPUs (AMD EPYC)."]}